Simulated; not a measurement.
{"film": "amorphous Ga–Zn oxide (Ga:Zn = 1:5)", "defect": "one added H", "series": "Added H atoms in amorphous Ga–Zn oxide (Ga:Zn = 1:5), from site to site", "method": "Plane-wave PAW DFT in our DFT code, at the one k-point (¼, ¼, ¼) and at the film's own fixed lattice. r²SCAN found the structures, with the middle of a smooth cutoff at 330 eV in the searches and then at 540 eV. HSE06, DD-PBE0 and HISS are single points at those structures, at 510 eV. DD-PBE0 has 1/ε∞ = 0.288 of exact exchange, by the film's calculated ε∞, and HISS is a double range-separated hybrid. An even number of electrons was relaxed without spin, and then tested for a lower magnetic state in r²SCAN, but in the hybrids only at saddles with a narrow gap. \"HSE06, relaxed\" is no single point, but has each structure converged again in HSE06. At each charge DFT relaxed starting structures about the site, and for a full shell that stayed there a learned potential proposed more. The lowest form at the site was taken, which needn't be the lowest in the cell. Where hops were searched, it then settled, step by step, into any lower minimum that it reaches with its electrons kept, either over less than 0.2 eV or, if that minimum is no hop away, by a way no higher than its lowest hop. Values are for the settled form unless they say otherwise. H was searched throughout one sphere, of radius 3.5 Å about an O, so its forms lie at different places. At +1 it's a hydroxyl. At −1 it was searched as H⁻ on metal, and separately as a hydroxyl beside two electrons that metals trap within 4.2 Å of the H, and a level takes the lower of those in each method unless it says otherwise. That second search mostly began by drawing two metals together as the O between them made way. It had no learned potential, hops or settling, so how fast its form arises is unknown, and charge 0 wasn't started from it. A hop moves an O or H by over 1.5 Å to another site, or changes what an H is bonded to. It keeps any trapped electrons at every minimum and saddle on its way, and in r²SCAN has a barrier back of at least 0.15 eV. Its barrier is r²SCAN's highest saddle over the start, with no zero-point energy or correction for images. Where it has several, those within 0.1 eV of that one were tested too, and some lower ones, as where its prefactor is large. Its rate adds the waiting time over any of them that lengthens the wait by a quarter or more in some method. An untested one may still be the slowest. A rate is along that one way, and counts no time in any minimum but the start. A hop's end may fall further. A single hop may be undone, so these aren't the activation energies of diffusion. Climbing-image nudged elastic bands (NEBs) ran towards the likeliest neighbouring minima. A saddle was sought at each hump, and any that converged was relaxed down both sides, until saddles, or NEBs with no hump, joined the two ends, or a few rounds had run. The lowest hops found are given, with each sort of end in turn. Rates are from harmonic transition-state theory with quantum modes and no thermal expansion, times Skodje and Truhlar's tunnelling factor for a parabolic barrier. A prefactor is one saddle's rate divided by exp(−barrier/kT), so it includes the zero-point energy, which the barrier leaves out. Every method's rate has r²SCAN's prefactor, in which any other mode within 15 cm⁻¹ of zero counts as 15. The modes are the whole cell's, at the lower cutoff. Structures and charges are r²SCAN's. In, Ga and Zn count as bonded to O within 2.65, 2.35 and 2.5 Å, and to H within 2.45, 2.2 and 2.25. A bond to O is broken or made if it passes that by 0.15 Å on both sides. Coordinates are in Å from the O, the vacant site, the H or the middle of two H.", "film's_making": "The film is modelled by 7 cubic, periodic and stoichiometric cells of 150 atoms, with no surface and no hydrogen of their own. A learned potential cooled each from a melt, at 30 K/ps from 1,900 to 700 K, at no pressure. Most compositions were cooled more slowly, but those like this one then tend to crystallise. 1 more of this film's cells was dropped for beginning to crystallise. r²SCAN relaxed the cells to zero pressure, though a cube keeps a shear stress of about 1 GPa, and aged them: it put a vacancy (neutral, and +2) or a proton at each O, or a hydride beside each metal atom, relaxed, undid that and relaxed again, and kept any form that was over 0.04 eV lower with no O–O or metal–metal bond. A wider search can still find lower ones. A sputtered or ALD film isn't made so, and its structure may differ.", "known_errors": "At 34 sites r²SCAN's search was repeated with twice the effort and another seed. Of their 50 lowest barriers, 37 stayed within 0.05 eV. The rest moved by a median of 24%, and three several-fold, mostly as the defect began in another form. At the full cutoff and with opposite finite differences, 12 hops' r²SCAN prefactors moved by 0.08 of a decade (root mean square; 20%), but the harmonic approximation itself wasn't tested. Converged again in cells eight times as large, in r²SCAN at the lower cutoff, 61 barriers moved by 0.10 eV (root mean square; 12% of their mean), and most where the defect rearranges the film widely. Nine more had saddles whose filled level lay over r²SCAN's conduction edge or within 0.3 eV of it, and at least four of those ionised. Even with their electrons kept at the defect, the nine fell by 25% on average (17% in HSE06 at those structures), and two by over 75%. At the same structures, 31 r²SCAN barriers differed in VASP by 0.05 eV (root mean square; 6%). Against the RPA at the same structures, 36 barriers of defects with H were on average 12% lower in r²SCAN, and 7 to 8% in HSE06 and DD-PBE0, while HISS's scattered by 12%. For 24 of bare vacancies, the root mean square difference was 5% in HSE06 and DD-PBE0, 10% in r²SCAN and 14% in HISS. ", "lab_check": "We found no measurement of single hops in a film, or of H⁻'s, so only H⁺'s long-range diffusion was tested. For H⁺ in crystalline In₂O₃, HSE06's diffusivity at 450 °C was 6 times the measured one, within our bar of 30 times, but its activation energy was 44% (0.21 eV) too high, which misses our bar of 25%. In amorphous InGaZnO₄, HSE06's diffusivity (a geometric mean of eight cells) was off from four measured ones by a factor of 12 (from the logarithms' root mean square), within the bar of 30, being about 12 times too low at 100 °C and 19 times too high at 400. Its activation energy was 54% (0.44 eV) over the slope through those four, which misses the bar of 25%, and the other methods' were 46 to 68% over. The search was widened after the first comparison, in which HSE06 had a factor of 14 and 61%. The four are from one study, by way of a later paper's figure, of films rich in H whose ratio we took to be 1:1:1, and don't lie on one line: deuterium's slope up to 200 °C is 0.89 eV, and H's from 300 °C is 1.29. In crystalline ZnO, where we set no bar as measured slopes disagree, HSE06's diffusivity at 300 °C was about 85 times two measured ones, which traps may lower. Models of films' anneals and transistors' drift that were built on like calculations have missed their tests against measurements.", "cell": {"atoms": "Ga12 Zn60 O78", "side_Å": 12.43, "film's_density_g/cm³": 5.27}, "site": "cell 2, site 108, an O that was chosen at random, apart from its cell's others", "charges": [{"charge": "+1", "start": {"hydrogen_is": "a hydroxyl", "hydrogen": [{"nearest_O_Å": 0.968, "next_O_Å": 2.65, "between_those_O_Å": 3.43, "nearest_O's_metals": "Zn at 1.99 Å (4 O), Zn at 2.09 Å (4 O), Zn at 2.10 Å (4 O)", "Bader_charge_e": 0.57}]}, "search": "22 relaxations at neighbouring places, 20 NEBs and 28 saddles", "hops": [{"hop": "the proton moves to another O", "saddles_on_the_way": 3, "H_moves_Å": [4.49], "film's_change": {"furthest_move": "O by 0.47 Å"}, "saddle": {"its_unstable_mode_moves_most": "H", "hydrogen": [{"nearest_O_Å": 1.189, "next_O_Å": 1.27, "between_those_O_Å": 2.4, "nearest_O's_metals": "Ga at 1.85 Å (4 O), Zn at 2.05 Å (4 O), Zn at 2.11 Å (4 O)", "Bader_charge_e": 0.59}], "atoms_within_3.5_Å_of_the_moving_H_xyz": "H 0.00 0.00 0.00; O -0.34 -0.56 -1.00; O 0.71 0.76 0.72; Zn 1.38 0.66 -1.15; Zn -2.02 0.61 -0.84; Zn 0.97 -0.51 2.11; Ga -0.75 -2.24 -0.34; O -0.25 -2.09 1.45; Zn -0.48 2.30 1.07; O -1.08 2.29 -0.81; O -2.48 -0.24 0.93; O 3.19 -0.06 -1.07; Zn -1.67 -1.40 2.65; O 1.33 1.92 -2.56", "imaginary_wavenumber_cm⁻¹": 791}, "end": {"hydrogen_is": "a hydroxyl", "hydrogen": [{"nearest_O_Å": 0.978, "next_O_Å": 2.01, "between_those_O_Å": 2.88, "nearest_O's_metals": "Ga at 1.90 Å (4 O), Zn at 2.17 Å (4 O), Zn at 2.20 Å (4 O)", "Bader_charge_e": 0.6}]}, "end_over_the_start_eV": {"r²SCAN": 0.29, "HSE06": 0.32, "DD-PBE0": 0.33, "HISS": 0.34, "HSE06, relaxed": 0.32}, "barrier_eV": {"r²SCAN": 0.89, "HSE06": 0.9, "DD-PBE0": 0.9, "HISS": 0.92, "HSE06, relaxed": 0.9}, "barrier's_range_across_methods": {"eV": 0.04, "percent_of_their_mean": 4}, "zero-point_change_eV": -0.08, "other_saddles_that_slow_it": [{"over_r²SCAN's_highest_eV": {"r²SCAN": -0.07, "HSE06": -0.01, "DD-PBE0": 0.0, "HISS": -0.01}, "imaginary_wavenumber_cm⁻¹": 199, "zero-point_change_eV": -0.01, "prefactor_THz": {"100 °C": 8.8, "250 °C": 9.1, "400 °C": 9.3}}], "rates": {"100 °C": {"prefactor_THz": 41.0, "log10_of_the_rate_per_second": {"r²SCAN": 1.4, "HSE06": 0.8, "DD-PBE0": 0.7, "HISS": 0.5, "HSE06, relaxed": 0.8}, "range_in_decades": 0.9, "H's_rate_over_D's": 2.7}, "250 °C": {"prefactor_THz": 16.0, "log10_of_the_rate_per_second": {"r²SCAN": 4.5, "HSE06": 4.2, "DD-PBE0": 4.1, "HISS": 3.9, "HSE06, relaxed": 4.2}, "range_in_decades": 0.6, "H's_rate_over_D's": 2.2}, "400 °C": {"prefactor_THz": 9.3, "log10_of_the_rate_per_second": {"r²SCAN": 6.2, "HSE06": 6.0, "DD-PBE0": 5.9, "HISS": 5.8, "HSE06, relaxed": 6.0}, "range_in_decades": 0.4, "H's_rate_over_D's": 2.0}}, "notes": ["Its rates, and H's over D's (in r²SCAN), count the other saddle given too, while the barrier and the prefactor beside them are those of r²SCAN's highest alone. A height over it is from single points at both saddles, as the search left them, with spin tested only at a narrow gap. Relaxed HSE06 takes HSE06's."]}, {"hop": "the proton moves to another O", "saddles_on_the_way": 1, "H_moves_Å": [2.71], "film's_change": {"furthest_move": "Zn by 0.82 Å", "move_over_0.5_Å": "1 Zn", "bonds_broken": "1 Zn–O"}, "saddle": {"its_unstable_mode_moves_most": "H", "hydrogen": [{"nearest_O_Å": 1.178, "next_O_Å": 1.25, "between_those_O_Å": 2.41, "nearest_O's_metals": "Zn at 1.93 Å (4 O), Zn at 1.98 Å (4 O), Zn at 2.14 Å (4 O)", "Bader_charge_e": 0.59}], "atoms_within_3.5_Å_of_the_moving_H_xyz": "H 0.00 0.00 0.00; O 0.80 -0.40 0.76; O -0.90 0.63 -0.59; Zn -0.39 0.90 1.66; Zn 1.17 -1.25 -1.17; Zn -1.98 -1.01 -0.75; Ga -0.25 1.22 -2.24; O -0.47 -2.21 -1.29; O 1.30 0.26 -2.42; Zn 0.85 -1.89 1.99; Zn 0.51 3.10 0.01; O 0.66 2.54 1.77; O -2.51 -1.72 1.06; O -1.88 0.75 2.76", "imaginary_wavenumber_cm⁻¹": 667}, "end": {"hydrogen_is": "a hydroxyl", "hydrogen": [{"nearest_O_Å": 0.993, "next_O_Å": 1.7, "between_those_O_Å": 2.69, "nearest_O's_metals": "Ga at 1.88 Å (4 O), Zn at 1.99 Å (4 O)", "Bader_charge_e": 0.58}]}, "end_over_the_start_eV": {"r²SCAN": 0.78, "HSE06": 0.79, "DD-PBE0": 0.8, "HISS": 0.83, "HSE06, relaxed": 0.79}, "barrier_eV": {"r²SCAN": 1.01, "HSE06": 1.03, "DD-PBE0": 1.05, "HISS": 1.12, "HSE06, relaxed": 1.03}, "barrier's_range_across_methods": {"eV": 0.11, "percent_of_their_mean": 11}, "zero-point_change_eV": -0.11, "rates": {"100 °C": {"prefactor_THz": 180.0, "log10_of_the_rate_per_second": {"r²SCAN": 0.6, "HSE06": 0.4, "DD-PBE0": 0.1, "HISS": -0.9, "HSE06, relaxed": 0.4}, "range_in_decades": 1.5, "H's_rate_over_D's": 4.0}, "250 °C": {"prefactor_THz": 59.0, "log10_of_the_rate_per_second": {"r²SCAN": 4.1, "HSE06": 3.9, "DD-PBE0": 3.7, "HISS": 3.0, "HSE06, relaxed": 3.9}, "range_in_decades": 1.1, "H's_rate_over_D's": 2.8}, "400 °C": {"prefactor_THz": 33.0, "log10_of_the_rate_per_second": {"r²SCAN": 6.0, "HSE06": 5.8, "DD-PBE0": 5.7, "HISS": 5.1, "HSE06, relaxed": 5.8}, "range_in_decades": 0.8, "H's_rate_over_D's": 2.3}}}, {"hop": "the proton moves to another O", "saddles_on_the_way": 1, "H_moves_Å": [1.9], "film's_change": {"furthest_move": "Zn by 0.55 Å", "move_over_0.5_Å": "1 Zn", "bonds_broken": "1 Zn–O"}, "saddle": {"its_unstable_mode_moves_most": "H", "hydrogen": [{"nearest_O_Å": 1.199, "next_O_Å": 1.37, "between_those_O_Å": 2.54, "nearest_O's_metals": "Zn at 1.92 Å (3 O), Zn at 2.11 Å (4 O), Zn at 2.11 Å (4 O)", "Bader_charge_e": 0.61}], "atoms_within_3.5_Å_of_the_moving_H_xyz": "H 0.00 0.00 0.00; O 1.18 -0.18 -0.09; O -1.36 -0.07 -0.20; Zn 0.76 -2.16 -0.67; Zn 1.12 0.46 -2.10; Zn -1.94 -1.60 0.85; O 0.14 -1.33 -2.32; O -0.21 -2.52 1.02; Zn -1.77 -0.62 -2.15; Zn 3.01 0.18 0.36; Zn 1.01 -1.86 2.34; Ga -0.66 2.83 1.45; Zn -3.09 1.02 0.04; O 0.75 3.18 0.34; O -0.76 1.62 2.77", "imaginary_wavenumber_cm⁻¹": 1230}, "end": {"hydrogen_is": "a hydroxyl", "hydrogen": [{"nearest_O_Å": 0.97, "next_O_Å": 2.67, "between_those_O_Å": 3.26, "nearest_O's_metals": "Zn at 1.88 Å (3 O), Zn at 2.18 Å (4 O), Zn at 2.18 Å (4 O)", "Bader_charge_e": 0.6}]}, "end_over_the_start_eV": {"r²SCAN": 0.59, "HSE06": 0.63, "DD-PBE0": 0.65, "HISS": 0.7, "HSE06, relaxed": 0.63}, "barrier_eV": {"r²SCAN": 1.06, "HSE06": 1.14, "DD-PBE0": 1.2, "HISS": 1.35, "HSE06, relaxed": 1.14}, "barrier's_range_across_methods": {"eV": 0.29, "percent_of_their_mean": 25}, "zero-point_change_eV": -0.17, "rates": {"100 °C": {"prefactor_THz": 1800.0, "log10_of_the_rate_per_second": {"r²SCAN": 1.0, "HSE06": -0.2, "DD-PBE0": -0.9, "HISS": -2.9, "HSE06, relaxed": -0.2}, "range_in_decades": 3.9, "H's_rate_over_D's": 7.6}, "250 °C": {"prefactor_THz": 260.0, "log10_of_the_rate_per_second": {"r²SCAN": 4.2, "HSE06": 3.4, "DD-PBE0": 2.9, "HISS": 1.4, "HSE06, relaxed": 3.4}, "range_in_decades": 2.8, "H's_rate_over_D's": 3.8}, "400 °C": {"prefactor_THz": 110.0, "log10_of_the_rate_per_second": {"r²SCAN": 6.1, "HSE06": 5.5, "DD-PBE0": 5.1, "HISS": 3.9, "HSE06, relaxed": 5.5}, "range_in_decades": 2.2, "H's_rate_over_D's": 2.8}}}]}, {"charge": "−1", "start": {"hydrogen_is": "H on metal", "hydrogen": [{"nearest_O_Å": 2.681, "its_metals": "Zn at 1.64 Å (3 O), Zn at 1.78 Å (3 O), Zn at 1.95 Å (3 O)", "Bader_charge_e": -0.47}]}, "search": "22 relaxations at neighbouring places, 19 NEBs and 23 saddles", "hops": [{"hop": "from H on metal to a hydroxyl", "saddles_on_the_way": 2, "H_moves_Å": [1.47], "film's_change": {"furthest_move": "Zn by 1.78 Å", "move_over_0.5_Å": "3 Zn", "bonds_broken": "1 Zn–O", "bonds_made": "1 Zn–O"}, "saddle": {"its_unstable_mode_moves_most": "H", "hydrogen": [{"nearest_O_Å": 1.332, "next_O_Å": 2.79, "between_those_O_Å": 3.13, "nearest_O's_metals": "Zn at 1.93 Å (4 O), Zn at 1.97 Å (3 O), Zn at 2.00 Å (4 O)", "its_metals": "Zn at 1.87 Å (3 O), Zn at 2.01 Å (3 O), Zn at 2.17 Å (3 O)", "Bader_charge_e": 0.06}], "atoms_within_3.5_Å_of_the_moving_H_xyz": "H 0.00 0.00 0.00; O 0.03 -0.10 1.33; Zn 0.14 1.36 -1.27; Zn 0.66 -1.07 -1.57; Zn 1.92 -0.48 0.89; Zn -1.72 -0.83 1.66; Zn -0.08 1.85 1.75; O 1.94 -1.97 -0.30; O -0.26 2.79 0.10; O 2.91 0.96 0.28; O -1.77 1.73 -1.93; O -3.12 -0.08 0.52; O -0.79 -2.26 -2.15; Ga -3.12 1.08 -0.86; Zn -1.28 -3.18 -0.33", "imaginary_wavenumber_cm⁻¹": 1268}, "end": {"hydrogen_is": "a hydroxyl", "hydrogen": [{"nearest_O_Å": 1.006, "next_O_Å": 2.83, "between_those_O_Å": 3.17, "nearest_O's_metals": "Zn at 1.98 Å (4 O), Zn at 2.07 Å (4 O), Zn at 2.08 Å (3 O)", "Bader_charge_e": 0.47}], "trapped_electrons": {"of_the_highest_filled_level": "Zn with 3 O has 17% (and gains 0.42 e), Zn with 3 O has 16% (and gains 0.46 e)", "closest_of_those_metals": "Zn–Zn at 2.47 Å, against 3.48 in the perfect film"}}, "end_over_the_start_eV": {"r²SCAN": 0.84, "HSE06": 0.9, "DD-PBE0": 0.98, "HISS": 1.2, "HSE06, relaxed": 0.9}, "barrier_eV": {"r²SCAN": 1.12, "HSE06": 1.24, "DD-PBE0": 1.32, "HISS": 1.55, "HSE06, relaxed": 1.24}, "barrier's_range_across_methods": {"eV": 0.43, "percent_of_their_mean": 34}, "zero-point_change_eV": -0.12, "rates": {"100 °C": {"prefactor_THz": 730.0, "log10_of_the_rate_per_second": {"HSE06": -1.9, "DD-PBE0": -3.0, "HISS": -6.1, "HSE06, relaxed": -1.8}, "range_in_decades": 4.3, "H's_rate_over_D's": 3.2}, "250 °C": {"prefactor_THz": 230.0, "log10_of_the_rate_per_second": {"HSE06": 2.4, "DD-PBE0": 1.6, "HISS": -0.6, "HSE06, relaxed": 2.5}, "range_in_decades": 3.1, "H's_rate_over_D's": 2.2}, "400 °C": {"prefactor_THz": 140.0, "log10_of_the_rate_per_second": {"HSE06": 4.9, "DD-PBE0": 4.3, "HISS": 2.5, "HSE06, relaxed": 4.9}, "range_in_decades": 2.4, "H's_rate_over_D's": 1.8}}, "notes": ["At the saddle, in r²SCAN, the highest filled level lies over the conduction edge or within 0.3 eV of it, so in a larger cell the band may take its electrons.", "At the end, in r²SCAN, the highest filled level lies over the conduction edge or within 0.3 eV of it, so in a larger cell the band may take its electrons."]}, {"hop": "H moves among the metals", "saddles_on_the_way": 2, "H_moves_Å": [2.03], "film's_change": {"furthest_move": "Zn by 1.75 Å", "move_over_0.5_Å": "2 Zn and 2 O", "bonds_broken": "3 Zn–O", "bonds_made": "1 Zn–O"}, "saddle": {"its_unstable_mode_moves_most": "H", "hydrogen": [{"nearest_O_Å": 2.433, "its_metals": "Zn at 1.83 Å (3 O), Zn at 1.87 Å (3 O), Zn at 2.08 Å (4 O)", "Bader_charge_e": -0.47}], "atoms_within_3.5_Å_of_the_moving_H_xyz": "H 0.00 0.00 0.00; Zn 1.27 -0.36 -1.27; Zn -0.88 0.30 1.62; Zn -0.71 -1.95 0.02; O -0.17 -1.25 -2.08; O 0.73 1.06 2.30; Zn 2.24 0.71 1.26; O 2.57 -0.81 0.12; O -1.52 -1.54 1.84; O -2.50 1.12 0.96; Zn 0.68 3.03 -0.89; O -1.15 2.72 -1.54; O 0.71 -3.28 0.43; Ga -2.55 2.24 -0.45", "imaginary_wavenumber_cm⁻¹": 250}, "end": {"hydrogen_is": "H on metal", "hydrogen": [{"nearest_O_Å": 2.488, "its_metals": "Zn at 1.67 Å (3 O), Zn at 1.80 Å (3 O), Zn at 2.18 Å (3 O)", "Bader_charge_e": -0.45}]}, "end_over_the_start_eV": {"r²SCAN": 0.98, "HSE06": 1.04, "DD-PBE0": 1.05, "HISS": 1.07, "HSE06, relaxed": 1.04}, "barrier_eV": {"r²SCAN": 1.16, "HSE06": 1.22, "DD-PBE0": 1.26, "HISS": 1.38, "HSE06, relaxed": 1.22}, "barrier's_range_across_methods": {"eV": 0.22, "percent_of_their_mean": 18}, "zero-point_change_eV": -0.1, "rates": {"100 °C": {"prefactor_THz": 500.0, "log10_of_the_rate_per_second": {"r²SCAN": -0.9, "HSE06": -1.8, "DD-PBE0": -2.3, "HISS": -3.9, "HSE06, relaxed": -1.8}, "range_in_decades": 3.0, "H's_rate_over_D's": 1.7}, "250 °C": {"prefactor_THz": 310.0, "log10_of_the_rate_per_second": {"r²SCAN": 3.3, "HSE06": 2.7, "DD-PBE0": 2.4, "HISS": 1.2, "HSE06, relaxed": 2.8}, "range_in_decades": 2.1, "H's_rate_over_D's": 1.5}, "400 °C": {"prefactor_THz": 250.0, "log10_of_the_rate_per_second": {"r²SCAN": 5.7, "HSE06": 5.3, "DD-PBE0": 5.0, "HISS": 4.1, "HSE06, relaxed": 5.3}, "range_in_decades": 1.6, "H's_rate_over_D's": 1.3}}}]}], "note_on_the_runs": "A run of rough relaxations has up to four, with the time of all and the steps of the longest.", "run_times": ["rough r²SCAN relaxations of a search, in our DFT code, 12 runs (151 atoms): 133 to 911 s each on 4 vCPUs (AMD EPYC, Intel Xeon).", "rough r²SCAN bands, with their saddles and descents, in our DFT code, 30 runs (151 atoms): 282 to 3,042 s each on 8 vCPUs (AMD EPYC, Intel Xeon).", "rough r²SCAN bands, with their saddles and descents, in our DFT code, 9 runs (151 atoms): 189 to 2,347 s each on 4 vCPUs (AMD EPYC, Intel Xeon).", "r²SCAN saddle search and single point, in our DFT code, 5 runs (151 atoms): 155 to 211 s each on 8 vCPUs (AMD EPYC).", "single points in HSE06, DD-PBE0, HISS, with the search for lower states, in our DFT code, 10 runs (151 atoms): 38 to 105 s each on one H100.", "HSE06 saddle search and single point, in our DFT code, 5 runs (151 atoms): 23 to 27 s each on one H100.", "r²SCAN relaxation and single point, in our DFT code, 5 runs (151 atoms): 128 to 216 s each on 8 vCPUs (AMD EPYC).", "HSE06 relaxation and single point, in our DFT code, 5 runs (151 atoms): 20 to 23 s each on one H100.", "the whole cell's rough r²SCAN force constants, by finite differences, in our DFT code, 8 runs (151 atoms): 139 to 157 s each on one H100.", "single points in r²SCAN, HSE06, DD-PBE0, HISS, with the search for lower states, in our DFT code, 2 runs (151 atoms): 42 to 49 s each on one H100."]}